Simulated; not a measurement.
{"formula": "La2NiPtO6", "space_group": "P2_1/c", "property": "band gap and magnetic moments under pressure", "method": {"name": "r²SCAN+U (U = 2.4 eV on Ni), from cells of slightly less and more volume with the shape and atoms relaxed, at 0 K", "program": "dft", "known_error": "In our tests of r²SCAN on nine mostly stiff crystals without moments, the gap's dE/d ln V was on average 1.0 eV from the measured one and its dE/dP 7 meV per GPa, though a soft crystal's error per GPa can be many times that, and those tests say nothing of a magnet's slopes."}, "notes": ["The slopes leave out spin–orbit coupling, which can change them.", "The remaining notes are on the crystal's structure and ground state.", "In our tests on oxides of divalent Mn or Ni, the gap in r²SCAN with a U was mostly too narrow, by up to 1.8 eV.", "With spin–orbit coupling a gap in r²SCAN+U is usually too narrow, so it needn't be nearer the real one than the gap without.", "r²SCAN+U can choose the wrong magnetic order, or give one to a crystal that really has none."], "caution": "The crystal's structure or ground state is in some doubt; see the notes after the results.", "structure": {"cell": {"a": 5.572, "b": 5.669, "c": 9.666, "beta": 125.1}, "sites": [["La", "4e", 0.2387, 0.0488, 0.7495], ["Ni", "2a", 0, 0, 0], ["Pt", "2d", 0.5, 0, 0.5], ["O", "4e", 0.1616, 0.2046, 0.4539], ["O", "4e", 0.2508, 0.7092, 0.4533], ["O", "4e", 0.3386, 0.02, 0.2516]], "relaxed_in": "r²SCAN+U (U = 2.4 eV on Ni)", "starting_structure": "a calculated one from the Open Quantum Materials Database"}, "values": {"gap_slope_with_pressure_meV_per_GPa": 16.5, "gap_slope_with_log_volume_eV": -2.76, "least_direct_gap_slope_with_log_volume_eV": -3.63, "log_moment_slope_with_log_volume": 0.09, "hydrostatic_bulk_modulus_GPa": 167}, "ground_state": {"method": "r²SCAN+U", "program": "dft", "energy_above_hull_meV_per_atom": 0, "band_gap_eV": 2.22, "band_gap_with_spin_orbit_eV": 2.11, "magnetic_order": "antiferromagnetic"}, "notes_on_the_results": {"notes": ["With 2% less and more volume (steps of 0.02 in ln V), and the shape and atoms relaxed, in the same magnetic order, the pressure changes by +3.48 and −3.19 GPa, which is a bulk modulus of 167 GPa. Each 1% of volume changes a by 0.21%, b by 0.51% and c by 0.27%, and the angles too.", "The r²SCAN+U gap changes by +55 meV when squeezed and by −55 meV when stretched, so dE/d ln V is −2.76 eV and dE/dP is 16.5 meV per GPa.", "The least direct gap changes by +74 meV when squeezed and by −71 meV when stretched, so its dE/d ln V is −3.63 eV and its dE/dP is 21.7 meV per GPa.", "The integral of the spin density's size, which is 0.20 μB per atom, changes by −0.19% when squeezed and by +0.17% when stretched, so d ln m/d ln V is 0.09.", "The remaining notes are on the crystal's structure and ground state.", "The ground state's band edges weren't searched for again with spin–orbit coupling, so its gap with that may be too wide."]}, "run_times": {"this_property": ["r²SCAN+U relaxation in a fixed cell, 7 runs (40 atoms, 80 k-points, spin-polarised): from 93 s (2 steps) to 3.2 min (4 steps) on 16 vCPUs (AMD EPYC), summing to 16 min.", "r²SCAN+U single point with band energies, 3 runs (40 atoms, 80 k-points, spin-polarised): from 70 s (bands at 37 k-points) to 1.7 min (bands at 73 k-points) on 16 vCPUs (AMD EPYC), summing to 4.5 min.", "Together these used 5.5 vCPU-hours."]}}